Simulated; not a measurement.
{"formula": "Ag2Au3In", "space_group": "Cmmm", "property": "Bader charges", "method": {"name": "r²SCAN, with Bader's analysis of the density", "program": "our DFT code", "known_error": "In our tests on over 100 crystals, our DFT code's and VASP's mean charges of an element differed by 0.01 e in the median, and by about 0.3 e at most, in perchlorates, where our DFT code's match a calculation with all the electrons."}, "notes": ["Sites are numbered by element in the order of the structure's list, and are given only where an element's atoms differ by 0.05 e or more.", "A Bader charge is not an oxidation state: in a salt it's usually smaller, and in an alloy it also counts how the atoms share the space.", "Our own script averages the atoms' charges, and gives any maximum of the density on a bond between two like atoms of a non-metal or metalloid to those atoms.", "Electrons between the atoms, as in an electride, count as an atom's unless the density has a maximum there.", "The values leave out spin–orbit coupling."], "structure": {"cell": {"a": 4.3, "b": 12.947, "c": 7.809}, "sites": [["Ag", "2a", 0, 0, 0], ["Ag", "2d", 0, 0, 0.5], ["Ag", "4i", 0, 0.3313, 0], ["Au", "4l", 0, 0.5, 0.2409], ["Au", "8n", 0, 0.1672, 0.251], ["In", "4j", 0, 0.3422, 0.5]], "relaxed_in": "r²SCAN", "starting_structure": "a calculated one from the Alexandria database"}, "values": {"mean_charges_e": {"Ag": 0.19, "Au": -0.39, "In": 0.79}, "charges_of_unlike_sites_e": {"Ag1": 0.22, "Ag2": 0.12, "Ag3": 0.21}, "mean_basin_volumes_Å3": {"Ag": 16.2, "Au": 20.1, "In": 16.1}}, "ground_state": {"method": "r²SCAN", "program": "our DFT code", "energy_above_hull_meV_per_atom": 39, "magnetic_order": "none"}, "notes_on_the_results": {"notes": ["The remaining notes are on the crystal's structure and ground state.", "The crystal's relaxation began in space group P2/m with 12 atoms in the primitive cell, and ended within 0.03 Å of the higher symmetry of space group Cmmm."]}, "run_times": {"this_property": ["Our DFT code, r²SCAN single point with Bader charges (12 atoms, 420 k-points): 27 s on 16 vCPUs (AMD EPYC)."]}}